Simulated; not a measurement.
{"series": "Knocking atoms off bare NiO(100), along the normal", "what_changes": "the kicked atoms", "about": "These values are gathered from the members' own records, and the series may have further members that aren't given here. A pair of members is compared in the methods that have both. The methods disagree on it if two put it in opposite orders, each by more than any stated margin, and it's otherwise too close to tell if one is within that margin. Signs are counted likewise. A percentage is null where the mean size is within the margin. Agreement between methods doesn't show that they're right.", "quantities": [{"quantity": "the least kick that takes it off, in eV", "methods_and_checks": ["Molecular dynamics in r²SCAN in VASP, on few k-points, with each threshold found to within 3%. Where surfaces are compared, each has one site, chosen for its few bonds to the host, and beside a foreign atom if any is. It needn't be the easiest site. A group's atoms all get the same velocity, and the threshold for a recoil of just one of them could be quite different. A sample was searched again in other functionals. Three thresholds in r²SCAN were checked against electron-beam damage. A threshold's largest part is the energy to free an atom, which was checked by 24 elements' cohesive energies, without zero-point or spin–orbit terms. In r²SCAN those are a mean of 0.36 eV (6%) off, and the differences between elements 0.51 eV (25%), of which 94% have the right sign. The three thresholds meet the marks that were set beforehand, and those differences miss theirs, of 20%. Neither check has a surface of this sort, so it's unchecked."], "members": [{"member": "Ni from atom 64, with 5 bonds to O", "note": "Its own record lists doubts.", "r²SCAN": 8.56}, {"member": "O from atom 80, with 5 bonds to Ni", "r²SCAN": 7.27}]}, {"quantity": "the frozen removal energy, in eV", "methods_and_checks": ["In VASP, on few k-points. The energy to take the kicked atoms far away with every atom frozen, theirs and the slab's, as single points on the r²SCAN structure. The slab and the free atoms are each neutral, and each the lowest that a few starting spins led to. The other methods start from r²SCAN's electronic states, and only rVV10 has long-range dispersion. Nothing relaxes, so it's more than a desorption energy. It can't be measured."], "members": [{"member": "Ni from atom 64, with 5 bonds to O", "note": "Its own record lists doubts.", "r²SCAN": 8.05, "r²SCAN+rVV10": 8.3, "PBEsol": 6.49, "RPBE": 5.12, "HSE06": 9.24}, {"member": "O from atom 80, with 5 bonds to Ni", "r²SCAN": 6.92, "r²SCAN+rVV10": 7.05, "PBEsol": 6.24, "RPBE": 5.29, "HSE06": 6.96}], "agreement": {"margin": 0.1, "all methods": {"on_each_member's_sign": {"agree": 2, "disagree": 0}, "on_each_pair's_order": {"agree": 0, "disagree": 1}}, "r²SCAN+rVV10 against r²SCAN": {"on_each_member's_sign": {"agree": 2, "disagree": 0}, "on_each_pair's_order": {"agree": 1, "disagree": 0}, "mean_difference": 0.19, "mean_absolute_difference_as_percent_of_the_mean_size": 2.5, "mean_absolute_difference_in_changes_between_members_as_percent_of_their_mean_size": 10.6}, "PBEsol against r²SCAN": {"on_each_member's_sign": {"agree": 2, "disagree": 0}, "on_each_pair's_order": {"agree": 1, "disagree": 0}, "mean_difference": -1.12, "mean_absolute_difference_as_percent_of_the_mean_size": 15.0, "mean_absolute_difference_in_changes_between_members_as_percent_of_their_mean_size": 77.9}, "RPBE against r²SCAN": {"on_each_member's_sign": {"agree": 2, "disagree": 0}, "on_each_pair's_order": {"agree": 0, "disagree": 1}, "mean_difference": -2.28, "mean_absolute_difference_as_percent_of_the_mean_size": 30.5, "mean_absolute_difference_in_changes_between_members_as_percent_of_their_mean_size": 115.0}, "HSE06 against r²SCAN": {"on_each_member's_sign": {"agree": 2, "disagree": 0}, "on_each_pair's_order": {"agree": 1, "disagree": 0}, "mean_difference": 0.615, "mean_absolute_difference_as_percent_of_the_mean_size": 8.2, "mean_absolute_difference_in_changes_between_members_as_percent_of_their_mean_size": 101.8}}}]}